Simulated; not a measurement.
{"formula": "CaZnSnAs2", "space_group": "Cmc2_1", "property": "Mössbauer parameters", "of": {"nucleus": "119Sn"}, "method": {"name": "r²SCAN", "program": "dft", "known_error": "In our tests its isomer shifts missed 27 measured ones by 0.12 mm/s on average, and its splittings were typically a quarter off, and too large for tin(II)."}, "notes": ["The parameters are for atoms at rest. Velocities are for the γ ray of 23.87 keV. The splitting has the sign of eQVzz, for the excited level's tabulated quadrupole moment Q of −132 mb (Stone, IAEA, INDC(NDS)-0833, 2021).", "The isomer shift is against CaSnO₃ or SnO₂, from the density at the nucleus by a straight line that is fitted to the measured shifts of 27 sites. How well it ranks similar crystals hasn't been tested.", "Spin–orbit coupling is left out, which can move the gradients at and beside Sn. In our tests it moved some heavy elements' by next to nothing, and Bi's in Bi₂Se₃ by over half."], "structure": {"cell": {"a": 4.095, "b": 14.641, "c": 8.237}, "sites": [["Ca", "4a", 0, 0.1757, 0], ["Zn", "4a", 0, 0.3967, 0.1929], ["Sn", "4a", 0, 0.0841, 0.3632], ["As", "4a", 0, 0.1957, 0.6355], ["As", "4a", 0, 0.4746, 0.4678]], "relaxed_in": "r²SCAN", "starting_structure": "a calculated one from the Open Quantum Materials Database"}, "values": {"sites": {"Sn": {"isomer_shift_mm_per_s": 2.75, "quadrupole_splitting_mm_per_s": 1.26, "Vzz_1e21_V_per_m2": -15.1, "asymmetry": 0.06, "Vzz_axis": "at 55° to its shortest bond (to As)"}}}, "ground_state": {"method": "r²SCAN", "program": "dft", "energy_above_hull_meV_per_atom": 84, "magnetic_order": "none"}, "notes_on_the_results": {"notes": ["By Löwdin's projections, Sn's valence shell holds 1.65 s and 2.20 p electrons, of which the p orbital along the axis of Vzz holds 0.90 electrons, and the two across it 0.65 each on average. These counts move charge from anions to cations, so they compare only between sites with like neighbours, and to about 0.03 electron. In our tests such counts followed large changes of a gradient, but not always those of about 10%. In a few test crystals an s electron was worth about +3.6 mm/s of shift, and a p electron −0.4.", "The remaining notes are on the crystal's structure and ground state.", "At its size, the gap in r²SCAN is typically 20 to 40% too narrow, by our tests, and can be under half the real one."]}, "run_times": {"this_property": ["r²SCAN single point with electric field gradients (10 atoms, 162 k-points): 28 s on 4 vCPUs (AMD EPYC).", "r²SCAN single point (10 atoms, 162 k-points): 37 s on 4 vCPUs (AMD EPYC).", "Together these used 4.3 vCPU-minutes."]}}